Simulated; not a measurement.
{"material": "amorphous As₄₀Sb₂₀Te₂₈Se₁₂", "family": "chalcogenide glasses", "design": {"Ge": 0, "As": 40, "Sb": 20, "Si": 0, "Ga": 0, "chalcogens": {"Te": 70, "Se": 30}}, "nominal_atomic_percent": {"As": 40, "Sb": 20, "Te": 28.0, "Se": 12.0}, "method": "A learned potential (a NEP fitted to r²SCAN-D3) cooled 16 melts of about 400 atoms from 1400 K at 0.5 K/ps in LAMMPS. The melts were cooled under 0.1 GPa, which was then released. The densities and neighbours are the potential's, at 300 K, over the 16 that stayed amorphous. The mean coordination counts an atom's neighbours, which lie within 1.18 times the sum of the covalent radii. The neighbours are counted in the same way. The rest are means over small cells, which the potential quenched faster. r²SCAN-D3 in the DFT code relaxed the atoms without spin, in a cell whose volume the potential had set, and HSE06 was run on the result. A gap lies between a cell's highest filled and lowest empty levels at Γ. The gap without tail states leaves about four orbitals per hundred atoms out of each band. The formation energy is from the elements' crystals, with no correction. The quench is many orders of magnitude faster than any real melt's, and the glass has no hydrogen or pores, so a deposited film may be denser or lighter. This composition may crystallise or unmix when it is really melted. In tests r²SCAN-D3 lowered the potential's resting cells by 20 to 75 meV/atom, so the potential's structures are approximate. No glass with Sb and without Ge was compared with measurements. In such selenides this potential has given Sb four Se at 2.72 Å, where measured Ge–Ga–Sb–Se glasses have three at 2.58 Å, so this network may be its artefact.", "check_against_measurements": {"summary": "This method's density was compared with 44 bulk chalcogenide glasses. It was 5% low on average and 12% low at worst, and a change between any two was off by 4.4% (root mean square). Between like glasses of one series it did no better than keeping the volume of an atom constant. The error follows the composition, for a reason that is unchecked. Ge–As–Se glasses with at most 25% Ge and at least 60% Se were 6 to 10% too light and GeS₂ 12%, while selenides with 33 to 40% Ge were within 2%, glasses with Ga within about 3%, and tellurides 0 to 5% too light. The number density is the same quantity over the known mean mass, so it has the same errors. No deposited film was compared, and nor was any gap, formation energy or coordination number.", "properties": {"density": {"bar": "met", "least_change_taken_as_resolved": "13%"}, "number density": {"bar": "met", "least_change_taken_as_resolved": "13%"}}}, "density_g_per_cm3": {"mean": 5.34, "standard_error": 0.007}, "atoms_per_nm3": {"mean": 32.314, "standard_error": 0.042}, "mean_coordination": {"mean": 2.815, "standard_error": 0.006}, "formation_energy_ev_per_atom": {"mean": 0.046, "standard_error": 0.002}, "r2scan_gap_ev": {"mean": 0.611, "standard_error": 0.041}, "r2scan_gap_without_tail_states_ev": {"mean": 1.123, "standard_error": 0.029}, "hse06_gap_ev": {"mean": 0.869, "standard_error": 0.046}, "hse06_gap_without_tail_states_ev": {"mean": 1.439, "standard_error": 0.032}, "each_glass_density_g_per_cm3": [5.368, 5.349, 5.319, 5.35, 5.339, 5.317, 5.31, 5.354, 5.341, 5.283, 5.329, 5.356, 5.383, 5.39, 5.327, 5.33], "neighbours": {"As": {"As": {"number": 1.952, "distance_angstrom": 2.505}, "Sb": {"number": 0.343, "distance_angstrom": 2.758}, "Se": {"number": 0.198, "distance_angstrom": 2.428}, "Te": {"number": 0.579, "distance_angstrom": 2.686}}, "Sb": {"As": {"number": 0.685, "distance_angstrom": 2.758}, "Sb": {"number": 0.094, "distance_angstrom": 2.989}, "Se": {"number": 0.862, "distance_angstrom": 2.691}, "Te": {"number": 1.824, "distance_angstrom": 2.952}}, "Se": {"As": {"number": 0.661, "distance_angstrom": 2.428}, "Sb": {"number": 1.436, "distance_angstrom": 2.691}, "Te": {"number": 0.013, "distance_angstrom": 2.671}}, "Te": {"As": {"number": 0.828, "distance_angstrom": 2.686}, "Sb": {"number": 1.303, "distance_angstrom": 2.952}, "Se": {"number": 0.006, "distance_angstrom": 2.671}, "Te": {"number": 0.15, "distance_angstrom": 2.931}}}, "small_cells": {"asked": 6, "relaxed": 6, "with_hse06": 6, "whose_relaxation_ended_early": 0, "with_crystalline_order": 0}, "run_times": ["a learned potential's quench at 0.5 K/ps in LAMMPS, 4 melts to a run, 4 runs (400 atoms): 6,208 to 6,410 s each on 4 vCPUs (AMD EPYC).", "a learned potential's quench of 6 small cells in LAMMPS (80 atoms): 289 s on 4 vCPUs (AMD EPYC).", "r²SCAN-D3 relaxation, 6 runs (79 to 81 atoms): 177 to 539 s each on 16 vCPUs (AMD EPYC, Intel Xeon).", "r²SCAN-D3 single point, 6 runs (79 to 81 atoms): 7 to 23 s each on 16 vCPUs (AMD EPYC, Intel Xeon).", "HSE06 single point, 6 runs (79 to 81 atoms): 42 to 73 s each on 16 vCPUs (AMD EPYC, Intel Xeon)."]}